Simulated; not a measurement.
{"formula": "Sr2Au4GaGe3", "space_group": "P-4m2", "property": "orbital make-up of the electronic states", "method": {"name": "r²SCAN, with Löwdin's projections of the states", "program": "our DFT code", "known_error": "In our tests on 61 crystals, our DFT code and VASP agreed within 0.05 eV on a centre and 1 point on a share nine times in ten, but another choice of orbitals often changes a share by 10 to 60% of itself, and typically moves a centre by 0.1 eV, or by 0.3 for an early metal's d and 0.7 for a metal's p."}, "notes": ["Our DFT code projects the states on free atoms' orbitals, made orthogonal by Löwdin's method, and our own script averages over energy, so counts and shares are approximate.", "A shell's centre is the mean energy of the middle 80% of its filled states, over all its element's atoms, and its marks are the means around their 10% and 90% points. Its count includes its share of the bonds, so a formally empty shell has one too.", "Energies are from the Fermi level, and states are counted down to −12 eV, or −17 for Ga 4s, Ga 4p, Ge 4s and Ge 4p. A shell may have gaps between its marks, so its centre is a mean and needn't be a level. Weight in a distant band can pull a mark far out, and the centre too.", "Densities of states are of both spins, and are converged to about 5%, except beside narrow peaks and in dips. Those at the Fermi level are averaged over about 0.1 eV, so beside a steep edge they take in its tail.", "The rest of the states lies in shells that aren't named, such as most elements' outer s, or in no orbital, as between the atoms. Most metals' empty p shells aren't projected on, so their neighbours' counts and shares take in part of that weight.", "The empty d shell of Sr is projected on for the shares, and not for the counts.", "The d shell of Sr is wide enough to take in part of the neighbours' states, so its weight at the Fermi level can be too high.", "These states are calculated without spin–orbit coupling, which would split Au 5d."], "structure": {"cell": {"a": 4.483, "c": 10.644}, "sites": [["Sr", "2g", 0, 0.5, 0.2456], ["Au", "1a", 0, 0, 0], ["Au", "1b", 0.5, 0.5, 0], ["Au", "2g", 0, 0.5, 0.6284], ["Ga", "1c", 0.5, 0.5, 0.5], ["Ge", "1d", 0, 0, 0.5], ["Ge", "2g", 0, 0.5, 0.8684]], "relaxed_in": "r²SCAN", "starting_structure": "a calculated one from the Alexandria database"}, "values": {"filled_shells": {"Au 5d": {"electrons_per_atom": 9.6, "centre_eV": -5.12, "lower_mark_eV": -6.3, "upper_mark_eV": -3.5}, "Ga 4s": {"electrons_per_atom": 1.5, "centre_eV": -6.19, "lower_mark_eV": -9.1, "upper_mark_eV": -1.5}, "Ga 4p": {"electrons_per_atom": 2.4, "centre_eV": -3.21, "lower_mark_eV": -8.1, "upper_mark_eV": -0.4}, "Ge 4s": {"electrons_per_atom": 1.7, "centre_eV": -8.58, "lower_mark_eV": -10.5, "upper_mark_eV": -2.3}, "Ge 4p": {"electrons_per_atom": 3.2, "centre_eV": -3.2, "lower_mark_eV": -6.4, "upper_mark_eV": -0.5}}, "states_at_the_fermi_level_per_eV_per_atom": 0.38, "mean_states_per_eV_per_atom_in_ranges_from_the_fermi_level": {"−1.5 to 0 eV": 0.44, "−0.3 to 0 eV": 0.43, "0 to 0.3 eV": 0.36, "0 to 1.5 eV": 0.31}, "shares_at_the_fermi_level_percent": {"Ge 4p": 40, "Sr 4d": 20, "Au 5d": 13, "Ga 4p": 11, "Ge 4s": 4, "Ga 4s": 3, "the rest": 10}, "states_at_the_fermi_level_per_eV_per_atom_of_its_element": {"Sr 4d": 0.38, "Au 5d": 0.12, "Ga 4s": 0.11, "Ga 4p": 0.42, "Ge 4s": 0.053, "Ge 4p": 0.51}}, "ground_state": {"method": "r²SCAN", "program": "our DFT code", "energy_above_hull_meV_per_atom": 1, "magnetic_order": "none"}, "notes_on_the_results": {"notes": ["Within 1.5 eV of the Fermi level the density of states, per eV and atom and averaged over about 0.1 eV, is highest (0.48) at −1.05 eV. It stays above half of that from −2.88 to +1.43 eV, which reaches beyond those 1.5 eV. Within 1.5 eV of the Fermi level it is lowest (0.18) at the upper end of that range."]}, "run_times": {"this_property": ["Our DFT code, r²SCAN single point with density of states, 2 runs (10 atoms, 256 k-points, 1,575-point k-mesh for the density of states): 37 to 44 s each on 16 vCPUs (AMD EPYC).", "Of these, the runs added for the analysis of the shells (methods run: r²SCAN) used 9.9 vCPU-minutes.", "Of these, the runs added for the analysis of the Fermi level (methods run: r²SCAN) used 12 vCPU-minutes.", "A calculation may also rest on runs that weren't added for it."]}}